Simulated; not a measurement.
{"formula": "Ca4AuZn2", "space_group": "I4/mmm", "property": "magnetic ground state among collinear orders", "method": {"name": "r²SCAN", "program": "dft", "known_error": "On metals with no moment on V to Ni or in an f shell in our tests, it told rightly whether a magnet has a net moment or is an antiferromagnet in 4 of 7, gave moments to 7 of 18 that have no magnetic order, and made weak magnets' moments several times too large. Its competing phases and elements may have used any of our builds. Put on one zero, their energies agreed within 0.13 meV per atom in nine of ten, but about one magnetic run in fifty ended in another state."}, "notes": ["The moments are spins alone, and a site's is that within a sphere whose radius is about 0.4 of its atom's shortest bond.", "The values leave out spin–orbit coupling."], "caution": "Some of these results are doubtful; see the notes after them.", "values": {"magnetic_order": "antiferromagnetic", "kind_of_order_is_decided_in_this_method": true, "net_moment_μB_per_formula_unit": 0.0, "site_moments_μB": {"Zn": [0.13, -0.13]}, "list_of_orders": [{"order": "the ground state's order", "energy_meV_per_magnetic_atom": -9.5}, {"order": "parallel spins", "energy_meV_per_magnetic_atom": 0}, {"order": "no moments", "energy_meV_per_magnetic_atom": 9.3}]}, "structure": {"cell": {"a": 7.316, "c": 7.204}, "sites": [["Ca", "8f", 0.25, 0.25, 0.25], ["Au", "2a", 0, 0, 0], ["Zn", "4c", 0, 0.5, 0]], "relaxed_in": "r²SCAN", "starting_structure": "a calculated one from the Alexandria database"}, "ground_state": {"method": "r²SCAN", "program": "dft", "energy_above_hull_meV_per_atom": 101}, "notes_on_the_results": {"notes": ["By their coarse meshes of k-points, the list's energies can be several meV off.", "Spins are opposed in all of the Zn–Zn pairs at 3.60 Å and in none at 5.17 Å. The spins form alternating (001) layers, 3.6 Å apart. Only some starts reach its moments, and DFT often gives such a metal moments that the real one lacks, so this one's may not be real.", "This is the lowest state found from seven collinear starts. The list's distances and energies, per Zn, are from rougher runs with fewer k-points, on the structure relaxed from parallel spins. With the full k-points, and relaxed only where that promised a gain, this state lies 7.5 meV per Zn below parallel spins. Relaxing this order promised next to no gain, so its structure is the one to which the parallel start relaxed."]}}